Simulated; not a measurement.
{"formula": "Ca2MnP2", "space_group": "Ibam", "property": "magnetocrystalline anisotropy and orbital moments", "method": {"name": "r²SCAN with spin–orbit coupling, in the projected form, by second variation", "program": "dft", "known_error": "On insulators with first-row d³ or high-spin d⁵ ions in our tests, it missed the measured anisotropy by up to 0.35 meV per magnetic atom. On eight of those in the DFT code, second variation missed by up to 0.13 meV, which was half of that crystal's measured value, and gave the wrong sign for one with a tiny anisotropy. r²SCAN has no unique form for spins that can tilt. On 60 random magnets with small cells, in the DFT code but with older PAW data and coarser k-meshes, the spin–orbit part in its multicollinear form, which we trust less, differed from the projected form's by a median of 21%, and had the other sign for 6. In the projected form, second variation came within 10% of self-consistent runs for 56 of the 58 of those that had both."}, "notes": ["The anisotropy is for 0 K, and includes the dipolar energy. We haven't tested the orbital moments against measurements.", "The remaining notes are on the crystal's structure and ground state.", "r²SCAN can choose the wrong magnetic order, or give one to a crystal that really has none."], "caution": "The crystal's structure or ground state is in some doubt; see the notes after the results.", "structure": {"cell": {"a": 6.435, "b": 11.781, "c": 5.842}, "sites": [["Ca", "8j", 0.1761, 0.3571, 0], ["Mn", "4a", 0, 0, 0.25], ["P", "8j", 0.2218, 0.1121, 0]], "relaxed_in": "r²SCAN", "starting_structure": "a calculated one from the Alexandria database"}, "values": {"anisotropy_constant_MJ_per_m3": 0.032, "anisotropy_energy_meV_per_magnetic_atom": 0.022, "easy_axis": "[−0.09 1 0]", "hard_axis": "c", "direction_is_clear_of_the_known_error": false, "orbital_moments_μB": {"spins along [−0.09 1 0]": {"Mn": 0.008}, "spins along [1 0.03 0]": {"Mn": 0.008}}}, "ground_state": {"method": "r²SCAN", "program": "dft", "energy_above_hull_meV_per_atom": 0, "magnetic_order": "antiferromagnetic"}, "notes_on_the_results": {"notes": ["In the calculated order, spins are opposed in all of the Mn–Mn pairs at 2.92 Å. The real crystal's pattern can be another.", "Spin–orbit coupling is added to the collinear state by second variation. In r²SCAN the spin moments within atomic spheres are Mn ±3.71 μB. Without spin–orbit coupling, and on a rough k-mesh, the gap is about 1.5 eV.", "The easiest direction comes out as [−0.09 1 0]. Spins along [1 0.03 0] cost 0.0219 meV per magnetic atom more, and along c, the hardest, 0.0940. The barrier between the first two is K = 0.0317 MJ/m³, to within about 0.0001 from the k-points and their smearing. K is less than semilocal functionals usually miss by in an insulator, so which direction is easier isn't settled. The order has less symmetry than the crystal, and this is for the domain whose spins are reversed by the shortest step along [1 −1 1] and kept by that along [111].", "In meV per magnetic atom, the energy along [1 0.03 0] less that along [−0.09 1 0] is made of +0.0206 from spin–orbit coupling in second variation and +0.0013 from the dipolar fields between the atoms (without a sample's shape). Half the change in each element's spin–orbit energy is Ca −0.0043, Mn +0.0233, P +0.0015. That splits what two elements cause together equally between them, and would add up to the first part if second order were exact.", "Orbital moments are means over a site's atoms, projected on orthogonalised (Löwdin) atomic orbitals, in second variation, and positive where parallel to the atom's spin.", "The dipolar part is summed over the spin density of the run without spin–orbit coupling. It leaves out each atom's field on itself, taking an atom to be all the points that lie nearest to it. With touching spheres as the atoms, it would be +0.0035 meV per magnetic atom, in place of +0.0013.", "In its projected form, r²SCAN sees the spin density only along the direction that is being tested, so a tilt of the spins away from that direction has no exchange field.", "The finest k-mesh has 200 points, with a smearing of 0.05 eV. The directions are compared by their free energies at that smearing. The PAW data and the cutoff, of 528 eV, are the defaults of the DFT code.", "The remaining notes are on the crystal's structure and ground state.", "Without a U, the gap in r²SCAN of a compound with moments on an open d shell can be several times too narrow."]}, "run_times": {"this_property": ["r²SCAN single point (20 atoms, 25 k-points, spin-polarised): 34 s on 4 vCPUs (Intel Xeon).", "NumPy and SciPy, dipolar sum over the spin density: 32 s on 4 vCPUs (Intel Xeon).", "r²SCAN single point with force-theorem magnetic anisotropy, continued from the converged state, 2 runs (20 atoms, 25 k-points, spin-polarised): 98 s and 5.6 min (200-point k-mesh for the non-self-consistent bands) on 4 vCPUs (Intel Xeon).", "Together these used 33 vCPU-minutes."]}}